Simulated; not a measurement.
{"formula": "MgAl11", "space_group": "P6/mmm", "property": "Bader charges", "method": {"name": "r²SCAN, with Bader's analysis of the density", "program": "our DFT code", "known_error": "In our tests on over 100 crystals, our DFT code's and VASP's mean charges of an element differed by 0.01 e in the median, and by about 0.3 e at most, in perchlorates, where our DFT code's match a calculation with all the electrons."}, "notes": ["Sites are numbered by element in the order of the structure's list, and are given only where an element's atoms differ by 0.05 e or more.", "A Bader charge is not an oxidation state: in a salt it's usually smaller, and in an alloy it also counts how the atoms share the space.", "Our own script averages the atoms' charges, and gives any maximum of the density on a bond between two like atoms of a non-metal or metalloid to those atoms.", "Electrons between the atoms, as in an electride, count as an atom's unless the density has a maximum there."], "values": {"mean_charges_e": {"Mg": 1.51, "Al": -0.14}, "charges_of_unlike_sites_e": {"Al1": -0.23, "Al2": -0.03, "Al3": -0.16}, "mean_basin_volumes_Å3": {"Mg": 6.7, "Al": 17.7}}, "structure": {"cell": {"a": 9.033, "c": 2.854}, "sites": [["Mg", "1a", 0, 0, 0], ["Al", "2c", "1/3", "2/3", 0], ["Al", "3f", 0.5, 0, 0], ["Al", "6m", 0.1767, 0.3534, 0.5]], "relaxed_in": "r²SCAN", "starting_structure": "a calculated one from the Alexandria database"}, "ground_state": {"method": "r²SCAN", "program": "our DFT code", "energy_above_hull_meV_per_atom": 80, "magnetic_order": "none"}, "run_times": {"this_property": ["Our DFT code, r²SCAN single point with Bader charges (12 atoms, 612 k-points): 31 s on 4 vCPUs (AMD EPYC)."]}}